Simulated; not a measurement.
{"formula": "Li2FeP2O7", "space_group": "C2/c", "property": "relaxed structure and formation energy", "method": {"name": "r²SCAN+U (U = 2.5 eV on Fe)", "program": "dft", "known_error": "On oxides and halides with a U in our tests, it missed measured formation enthalpies by 0.03 eV per atom and volumes by 1% on average. Its competing phases and elements may have used any of our builds. Put on one zero, their energies agreed within 0.13 meV per atom in nine of ten, but about one magnetic run in fifty ended in another state."}, "notes": ["A learned potential took the relaxation's first steps, and DFT finished it. No distortion of lower symmetry was looked for, except any that an order of spins or orbitals brings, so the crystal may be unstable against one.", "The hull is built from a list of measured and predicted phases of these elements, in the same method. Most of those were relaxed by a learned potential and then loosely by DFT, which in a few left the potential's cell as it was.", "The energies of the metals with a U, and of O₂, F₂ and Cl₂, each have a shift that is fitted to measured formation enthalpies.", "A label such as O1 counts that element's sites, in the structure's order.", "The formation energy is relative to bcc Li, Fe's fitted energy, black P (measured enthalpies usually start from red P or else from white P, which lies higher) and O₂'s fitted energy.", "In our tests on oxides, the gap in r²SCAN with a U missed measured ones by 0.5 eV on average, and was about as often too wide as too narrow.", "r²SCAN+U can choose the wrong magnetic order, or give one to a crystal that really has none."], "caution": "Some of these results are doubtful; see the notes after them.", "values": {"formation_energy_eV_per_atom": -2.423, "energy_above_hull_meV_per_atom": 21, "band_gap_eV": 3.5, "gap_is_direct": true, "least_direct_gap_eV": 3.5, "density_g_per_cm3": 2.65, "volume_Å3_per_atom": 12.71, "magnetic_order": "antiferromagnetic", "kind_of_order_is_decided_in_this_method": true, "net_moment_μB_per_formula_unit": 0.0, "dimensions_of_bonding": 3, "is_polar": false, "nearest_neighbours_Å": {"P–O": 1.49, "Li–O": 1.89, "Fe–O": 2.0}, "neighbours": {"Li": "4 O at 1.89 to 1.97 Å [LiO₄, with angles of 87 to 140°]", "Fe": "4 O (2 at 2.00 and 2 at 2.01 Å) [FeO₄ square, angles 85 to 95°]", "P": "4 O (1 at 1.49, 2 at 1.53 and 1 at 1.63 Å)", "O1": "2 P at 1.63 Å (124° apart)", "O2 and O3": "1 P at 1.53 Å, 1 Li at 1.96 to 1.97 Å and 1 Fe at 2.00 to 2.01 Å", "O4": "1 P at 1.49 Å and 2 Li at 1.89 and 1.93 Å"}, "shortest_distances_of_other_pairs_Å": {"Li–Li": 2.6, "Li–Fe": 2.85}, "lowest_mixture_of_other_formulas": [{"formula": "Li2Fe3(P2O7)2", "space_group": "P2_1/c", "share_of_atoms": 0.639, "formation_energy_eV_per_atom": -2.342, "structure_is_from": "the Materials Project"}, {"formula": "Li4P2O7", "space_group": "P2_1/c", "share_of_atoms": 0.361, "formation_energy_eV_per_atom": -2.622, "structure_is_from": "the Materials Project"}], "energy_above_that_mixture_meV_per_atom": 21}, "structure": {"cell": {"a": 15.365, "b": 4.978, "c": 8.818, "beta": 115.25}, "sites": [["Li", "8f", 0.1902, 0.145, 0.052], ["Fe", "4a", 0, 0, 0], ["P", "8f", 0.1032, 0.3653, 0.3155], ["O", "4e", 0, 0.5179, 0.25], ["O", "8f", 0.1016, 0.1522, 0.4393], ["O", "8f", 0.1059, 0.233, 0.1608], ["O", "8f", 0.1783, 0.4228, 0.8912]], "relaxed_in": "r²SCAN+U (U = 2.5 eV on Fe)", "before_relaxation": {"source": "a calculated one from the Materials Project", "space_group": "C2/c", "cell": {"a": 15.545, "b": 5.041, "c": 8.934, "beta": 114.92}, "sites": [["Li", "8f", 0.1904, 0.1425, 0.0524], ["Fe", "4a", 0, 0, 0], ["P", "8f", 0.1029, 0.3652, 0.3156], ["O", "4e", 0, 0.5178, 0.25], ["O", "8f", 0.1019, 0.1568, 0.4414], ["O", "8f", 0.1058, 0.2292, 0.163], ["O", "8f", 0.1771, 0.4217, 0.8883]]}}, "notes_on_the_results": {"notes": ["Through its 4 O, Li shares edges with 1 Li and 1 Fe, and corners with 4 P. Through its 4 O, Fe shares edges with 2 Li, and corners with 4 P. Through its 4 O, P shares corners with 4 Li, 2 Fe and 1 P (P–O–P 124°).", "Another structure of this formula, one from the Materials Project in space group P2_1/c, lies 21 meV per atom below the crystal. That structure has a formation energy of −2.443 eV per atom and 10.8 Å³ per atom, and is listed with 96 atoms in its primitive cell. On its own mesh of k-points, that structure's gap is 3.2 eV in r²SCAN+U (a full calculation may find another magnetic order, and a gap that differs by about 1 eV).", "Occupations of the d shells' natural orbitals, out of 1 for each spin, with U = 2.5 eV on Fe: Fe, majority 1.00 × 3, 0.99, 0.98 and minority 0.94, 0.15, 0.04, 0.03 × 2.", "The electrons with a U may settle in several states, and this is the lowest that a search found in this cell.", "The band gap is direct, at the zone-boundary point k = (0.5, 0.5, −0.5). The valence bands are as high at the zone-boundary point k = (0.5, 0.5, 0), to within 0.01 eV. The conduction bands are as low at the zone-boundary point k = (1, 0, 0), to within 0.01 eV. Here k is in the reciprocal axes of the conventional cell."]}, "run_times": {"relaxation_and_ground_state": ["The learned potential PET-OMat, first guess at the structure, which DFT may not use (24 atoms): 15 s on 4 vCPUs (AMD EPYC).", "r²SCAN+U single point, 16 runs (spin-polarised): from 7 s (24 atoms, 36 k-points) to 43 s (48 atoms, 24 k-points, light settings) on 16 vCPUs, summing to 4.6 min.", "r²SCAN+U single point, 2 runs (24 atoms, 36 k-points): 11 s (light settings) and 50 s (spin-polarised) on 4 vCPUs (Intel Xeon).", "r²SCAN+U search for the lowest filling of the orbitals, 2 runs (24 atoms, 9 k-points, spin-polarised, light settings): 30 s to 2.0 min each on 4 vCPUs (Intel Xeon).", "r²SCAN+U relaxation (24 atoms, 36 k-points, spin-polarised, 7 steps): 26 s on 16 vCPUs (Intel Xeon).", "r²SCAN+U single point with band energies, 2 runs (24 atoms, 144 k-points, spin-polarised): 24 s (bands at 113 k-points) and 61 s (bands at 146 k-points) on 16 vCPUs.", "Together these used 2.0 vCPU-hours."]}}